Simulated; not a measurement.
{"formula": "Pb2PuO5", "space_group": "C2/m", "property": "effective masses", "method": {"name": "r²SCAN without spin–orbit coupling or phonons, as the bare bands' conductivity masses, averaged over each edge's carriers at 300 K", "program": "The DFT code and BoltzTraP2 26.3.1"}, "notes": ["The layers lie in the ab plane.", "A carrier's mass is the harmonic mean over directions.", "The distance to the next band is the least at one k-point, among the states within 0.1 eV of the edge.", "The masses are averaged over magnetic domains.", "The moments are held in their order, which a real crystal may have lost at 300 K. Another order, even of nearly the same energy, can halve or double a heavy mass.", "Values are capped at 50 mₑ. A heavier mass is only rough, and the interpolation's noise can make it far too light.", "In reality an actinide's 5f bands are much changed by spin–orbit coupling and by correlation, which are left out, so the figures for any edge that is made of them are only a rough guide.", "The remaining notes are on the crystal's structure and ground state.", "A partly filled 5f shell has several states in r²SCAN, and a calculation can end in one that is up to 0.1 eV per atom above the lowest, with another gap and another ranking of the magnetic orders.", "r²SCAN puts the filled 5f levels of plutonium too high and the empty ones too low, so the real gap may be much wider than r²SCAN's, as it was by 1.5 to 2 eV in our tests of three dioxides.", "r²SCAN can choose the wrong magnetic order, or give one to a crystal that really has none."], "caution": "Some of these results are doubtful; see the notes after them.", "structure": {"cell": {"a": 12.01, "b": 4.266, "c": 5.93, "beta": 117.32}, "sites": [["Pb", "4i", 0.3304, 0, 0.2896], ["Pu", "2a", 0, 0, 0], ["O", "2b", 0, 0.5, 0], ["O", "4i", 0.1285, 0, 0.3389], ["O", "4i", 0.1569, 0, 0.9032]], "relaxed_in": "r²SCAN", "starting_structure": "a calculated one from the Alexandria database"}, "values": {"electron_mass_mₑ": 6.4, "electron_masses_by_direction_mₑ": {"along b": 3.0, "at 14° from the normal to the bc plane": 14, "at 14° from c": 17}, "electron_mass_within_layers_mₑ": 5.0, "electron_density_of_states_mass_mₑ": 6.8, "effective_density_of_conduction_states_at_300_K_per_cm3": 4.4e+20, "distance_to_the_next_conduction_band_of_its_spin_eV": 0.12, "hole_mass_mₑ": "over 50", "hole_masses_by_direction_mₑ": {"along b": 25, "at 6° from the normal to the bc plane": "over 50", "at 6° from c": "over 50"}, "hole_mass_within_layers_mₑ": 40, "hole_density_of_states_mass_mₑ": 23, "effective_density_of_valence_states_at_300_K_per_cm3": 2.8e+21, "distance_to_the_next_valence_band_of_its_spin_eV": 0.49}, "ground_state": {"method": "r²SCAN", "program": "dft", "energy_above_hull_meV_per_atom": 52, "magnetic_order": "antiferromagnetic"}, "notes_on_the_results": {"notes": ["Holes: 24.9 mₑ along b, 86 at 6° from the normal to the bc plane and 220 at 6° from c, with a harmonic mean of 53. Within the layers the mass runs from 24.9 mₑ along b to 110 along a, with a harmonic mean of 40.3, or 33.2 with the heavier counted as 50. Their density-of-states mass, with all bands and valleys, is 23.3 mₑ. At the edge's own wavevector, the next band of its spin lies 0.57 eV lower. Among the states within 0.1 eV of the edge, that vertical distance falls to about 0.49 eV.", "The gap of these bands, 1.03 eV, is well under HSE06's, 2.46, so their edges may be other states than the real ones, or have other shapes.", "The magnetic cell is twice as large as the crystal's primitive cell. That folds the bands, so the next band can be the same one, brought from another wavevector.", "The remaining notes are on the crystal's structure and ground state.", "The ground state's moments on plutonium are the spins alone, without the orbital moments that spin–orbit coupling brings. The real moments on plutonium, and their order, may be quite different, or they may vanish."], "on_the_method": {"known_error": "We have no test on magnets or on bands as narrow as its electrons' and holes', whose masses depend strongly on the functional, and whose real carriers often hop as small polarons."}}, "run_times": {"this_property": ["r²SCAN single point with band energies, 5 runs (16 atoms, 210 k-points, spin-polarised): from 47 s (bands at 114 k-points) to 2.1 min (bands at 320 k-points) on 16 vCPUs, summing to 8.0 min.", "BoltzTraP2, band interpolation and Boltzmann transport (16 atoms, 6 bands, 375 irreducible k-points): 4 s on 4 vCPUs (AMD EPYC).", "Together these used 2.1 vCPU-hours."]}}